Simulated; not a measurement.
{"formula": "Y3Ga5O12", "space_group": "Ia-3d", "property": "sound speeds, the Debye temperature, and rough estimates of the thermal conductivity", "method": {"name": "Christoffel's equation for sound, starting from the crystal as relaxed in r²SCAN+D4", "program": "dft", "run_in": "r²SCAN+D4", "by_quantity": ["Debye temperature, longitudinal speed of sound, transverse speed of sound: r²SCAN+D4, from the elastic constants"], "in_general": "The elastic constants, from strained cells in the ground state's own method, give the speeds and the Debye temperature. Cahill's model gives the conductivity of a glass, and Slack's formula a rough one for the crystal, with no scattering calculated and the anharmonicity guessed from Poisson's ratio. In our test on 51 measured crystals, with r²SCAN's elastic constants, Slack's was typically off by a factor of 2.6, either way. The ground state's own program gives the stresses. Our own scripts fit the elastic constants to them, and apply the published formulas."}, "values": {"longitudinal_sound_speed_of_a_polycrystal_in_km/s": 7.18, "shear_sound_speed_of_a_polycrystal_in_km/s": 3.95, "Debye_mean_of_the_sound_speeds_in_km/s": 4.4, "highest_sound_speed_in_any_direction_in_km/s": 7.23, "lowest_sound_speed_in_any_direction_in_km/s": 3.84, "acoustic_impedance_of_a_polycrystal_in_MRayl": 41.9, "Debye_temperature_from_the_elastic_constants_in_K": 581, "least_lattice_thermal_conductivity_at_300_K_by_Cahill's_model_in_W/(m_K)": 1.31, "lattice_thermal_conductivity_at_300_K_by_Slack's_formula_in_W/(m_K)": 3.6}, "structure": {"cell": {"a": 12.25}, "sites": [["Y", "24c", 0.125, 0, 0.25], ["Ga", "16a", 0, 0, 0], ["Ga", "24d", 0.375, 0, 0.25], ["O", "96h", 0.0277, 0.0555, 0.6499]], "relaxed_in": "r²SCAN+D4", "starting_structure": "a measured one from the Crystallography Open Database"}, "notes_on_the_results": {"notes": ["Sound, from the elastic constants by the DFT code's r²SCAN+D4: in a polycrystal 7.18 km/s lengthwise and 3.95 in shear, from a bulk modulus of 179 GPa, a shear modulus of 91.1 GPa and a density of 5.83 g/cm³. Its acoustic impedance is 41.9 MRayl.", "The three waves' speeds in km/s are 7.09, 4.03 and 4.03 along a. Over all directions they range from 3.84 to 7.23.", "Debye temperature: 581 K, from a mean speed of 4.40 km/s, which is over the single crystal's directions and weights the slowest waves most.", "Cahill's model gives 1.31 W/(m K) at 300 K for the conductivity that its lattice would have as a glass, which is roughly the least that it could have.", "Slack's formula gives 3.6 W/(m K) at 300 K, for 80 atoms in the primitive cell and a Grüneisen parameter of 1.67, which is only guessed from Poisson's ratio, 0.28. No scattering of phonons was calculated.", "A scan of these strained cells with the program dftd4 found no sharp step in D4."]}, "run_times": {"this_calculation": ["r²SCAN+D4 relaxation in a fixed cell for the elastic constants, 3 runs (80 atoms, 3×3×3 k-mesh): from 54 s (1 step) to 2.7 min (6 steps) on 16 vCPUs, summing to 6.2 min.", "dftd4, D4 dispersion coefficients under strain (80 atoms): 4 s on 4 vCPUs (AMD EPYC).", "Together these used 1.7 vCPU-hours."]}}